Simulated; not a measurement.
{"formula": "ZrPdAl", "space_group": "Cmcm", "property": "orbital make-up of the electronic states", "method": {"name": "r²SCAN, with Löwdin's projections of the states", "program": "our DFT code", "known_error": "In our tests on 61 crystals, our DFT code and VASP agreed within 0.05 eV on a centre and 1 point on a share nine times in ten, but another choice of orbitals often changes a share by 10 to 60% of itself, and typically moves a centre by 0.1 eV, or by 0.3 for an early metal's d and 0.7 for a metal's p."}, "notes": ["Our DFT code projects the states on free atoms' orbitals, made orthogonal by Löwdin's method, and our own script averages over energy, so counts and shares are approximate.", "A shell's centre is the mean energy of the middle 80% of its filled states, over all its element's atoms, and its marks are the means around their 10% and 90% points. Its count includes its share of the bonds, so a formally empty shell has one too.", "Energies are from the Fermi level, and states are counted down to −12 eV, or −17 for Zr 4d and Al 3p. A shell may have gaps between its marks, so its centre is a mean and needn't be a level. Weight in a distant band can pull a mark far out, and the centre too.", "Densities of states are of both spins, and are converged to about 5%, except beside narrow peaks and in dips. Those at the Fermi level are averaged over about 0.1 eV, so beside a steep edge they take in its tail.", "The rest of the states lies in shells that aren't named, such as most elements' outer s, or in no orbital, as between the atoms. Most metals' empty p shells aren't projected on, so their neighbours' counts and shares take in part of that weight."], "caution": "The crystal's structure or ground state is in some doubt; see the notes after the results.", "values": {"filled_shells": {"Zr 4d": {"electrons_per_atom": 2.9, "centre_eV": -2.19, "lower_mark_eV": -5.2, "upper_mark_eV": -0.3}, "Pd 4d": {"electrons_per_atom": 9.2, "centre_eV": -4.19, "lower_mark_eV": -5.2, "upper_mark_eV": -2.7}, "Al 3p": {"electrons_per_atom": 2.4, "centre_eV": -3.14, "lower_mark_eV": -6.4, "upper_mark_eV": -0.6}}, "states_at_the_fermi_level_per_eV_per_atom": 0.69, "mean_states_per_eV_per_atom_in_ranges_from_the_fermi_level": {"−1.5 to 0 eV": 0.61, "−0.3 to 0 eV": 0.64, "0 to 0.3 eV": 0.69, "0 to 1.5 eV": 0.63}, "shares_at_the_fermi_level_percent": {"Zr 4d": 59, "Al 3p": 17, "Pd 4d": 13, "the rest": 11}, "states_at_the_fermi_level_per_eV_per_atom_of_its_element": {"Zr 4d": 1.22, "Pd 4d": 0.28, "Al 3p": 0.35}}, "structure": {"cell": {"a": 4.17, "b": 9.524, "c": 5.34}, "sites": [["Zr", "4c", 0, 0.2965, 0.25], ["Pd", "4c", 0, 0.5946, 0.25], ["Al", "4a", 0, 0, 0]], "relaxed_in": "r²SCAN", "starting_structure": "a calculated one from the Alexandria database"}, "ground_state": {"method": "r²SCAN", "program": "our DFT code", "energy_above_hull_meV_per_atom": 51, "magnetic_order": "none"}, "notes_on_the_results": {"notes": ["Within 1.5 eV of the Fermi level the density of states, per eV and atom and averaged over about 0.1 eV, is highest (0.78) at +0.45 eV. Within 1.5 eV of the Fermi level it is lowest (0.47) at +1.05 eV.", "The remaining notes are on the crystal's structure and ground state.", "The crystal lies 51 meV per atom above another structure of this formula, one built by analogy with a form of ZrPtAl, in space group P-62c."]}, "run_times": {"this_property": ["Our DFT code, r²SCAN single point with density of states (6 atoms, 567 k-points, 3,468-point k-mesh for the density of states): 24 s on 16 vCPUs (Intel Xeon)."]}}